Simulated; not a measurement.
{"series": "on amorphous SiO₂ with 4.1 OH per nm²: first a precursor of Si binds at O–H and loses H as H₂; and in this step the grafted group loses H as H₂ to another O–H", "what_changes": "the rest of the precursor", "about": "These values are gathered from the members' own records, and the series may have further members that aren't given here. A pair of members is compared in the methods that have both. The methods disagree on it if two put it in opposite orders, each by more than any stated margin, and it's otherwise too close to tell if one is within that margin. Signs are counted likewise. A percentage is null where the mean size is within the margin. Agreement between methods doesn't show that they're right.", "quantities": [{"quantity": "the barrier from the lowest earlier minimum on the surface to the saddle, in eV", "methods_and_checks": ["Plane-wave PAW DFT on slabs in the DFT code, with no zero-point terms. A learned potential proposed the structures, r²SCAN+rVV10 converged them, and any other method is a single point on those. This sort of step missed our check against measurements. Against 4 measured apparent activation energies, of silanes with silica's OH and of water with Al–CH₃, with zero-point terms added, r²SCAN+rVV10 was off by 0.27 eV on average (31% of their mean size), and too low in 2. On the same structures the error was 0.26 eV (30%) in HSE06-D3(BJ), 0.28 eV (33%) in rev-vdW-DF2, 0.48 eV (56%) in RPBE. Of 5 differences over 0.3 eV between those cases, r²SCAN+rVV10 had the right sign in 3, and was off by 0.45 eV (55%) on average. One reference was measured in supercritical CO₂, and one is our slope through two measured rates. No barrier of a metal precursor, or on a nitride, was checked. As a rough test of energies, one molecule's ligand exchanges in r²SCAN+rVV10 released this share of a whole cycle's measured heat, which includes the film's condensation: 72% for Al₂O₃. RPBE has no dispersion term, so can put a state that dispersion binds, as it does a large adsorbed molecule, far too high. The methods' agreement is therefore also counted without it. A value “on a cluster” is a hybrid's on the slab, corrected to the named method on a cluster that is cut from it, and so isn't independent of that hybrid's."], "members": [{"member": "SiH₂Me₂", "note": "Its first exchange was kept to paired silanols, and so may be at another site than that exchange's own record has. It lies at whichever site of one amorphous patch its own search chose, so a difference from another member can be that of their sites.", "r²SCAN+rVV10": 1.57, "CCSD(T) on a cluster": 1.87, "HSE06-D3(BJ)": 1.72, "rev-vdW-DF2": 1.55, "RPBE": 1.78, "ωB97M-V": 1.82}, {"member": "SiH₃Me", "note": "Its first exchange was kept to paired silanols, and so may be at another site than that exchange's own record has. It lies at whichever site of one amorphous patch its own search chose, so a difference from another member can be that of their sites.", "r²SCAN+rVV10": 1.3, "CCSD(T) on a cluster": 1.63, "HSE06-D3(BJ)": 1.43, "rev-vdW-DF2": 1.3, "RPBE": 1.45, "ωB97M-V": 1.58}], "agreement": {"margin": 0.03, "all methods but CCSD(T) on a cluster and RPBE": {"on_each_member's_sign": {"agree": 2, "disagree": 0}, "on_each_pair's_order": {"agree": 1, "disagree": 0}}, "all methods": {"on_each_member's_sign": {"agree": 2, "disagree": 0}, "on_each_pair's_order": {"agree": 1, "disagree": 0}}, "HSE06-D3(BJ) against r²SCAN+rVV10": {"on_each_member's_sign": {"agree": 2, "disagree": 0}, "on_each_pair's_order": {"agree": 1, "disagree": 0}, "mean_difference": 0.14, "mean_absolute_difference_as_percent_of_the_mean_size": 9.8, "mean_absolute_difference_in_changes_between_members_as_percent_of_their_mean_size": 7.4}, "rev-vdW-DF2 against r²SCAN+rVV10": {"on_each_member's_sign": {"agree": 2, "disagree": 0}, "on_each_pair's_order": {"agree": 1, "disagree": 0}, "mean_difference": -0.01, "mean_absolute_difference_as_percent_of_the_mean_size": 0.7, "mean_absolute_difference_in_changes_between_members_as_percent_of_their_mean_size": 7.4}, "ωB97M-V against r²SCAN+rVV10": {"on_each_member's_sign": {"agree": 2, "disagree": 0}, "on_each_pair's_order": {"agree": 1, "disagree": 0}, "mean_difference": 0.265, "mean_absolute_difference_as_percent_of_the_mean_size": 18.5, "mean_absolute_difference_in_changes_between_members_as_percent_of_their_mean_size": 11.1}, "CCSD(T) on a cluster against r²SCAN+rVV10": {"on_each_member's_sign": {"agree": 2, "disagree": 0}, "on_each_pair's_order": {"agree": 1, "disagree": 0}, "mean_difference": 0.315, "mean_absolute_difference_as_percent_of_the_mean_size": 22.0, "mean_absolute_difference_in_changes_between_members_as_percent_of_their_mean_size": 11.1}, "RPBE against r²SCAN+rVV10": {"on_each_member's_sign": {"agree": 2, "disagree": 0}, "on_each_pair's_order": {"agree": 1, "disagree": 0}, "mean_difference": 0.18, "mean_absolute_difference_as_percent_of_the_mean_size": 12.5, "mean_absolute_difference_in_changes_between_members_as_percent_of_their_mean_size": 22.2}}}, {"quantity": "the largest rise on the whole way from the reactants to the products, any desorption included, in eV", "methods_and_checks": ["Plane-wave PAW DFT on slabs in the DFT code, with no zero-point terms. A learned potential proposed the structures, r²SCAN+rVV10 converged them, and any other method is a single point on those. This sort of step missed our check against measurements. Against 4 measured apparent activation energies, of silanes with silica's OH and of water with Al–CH₃, with zero-point terms added, r²SCAN+rVV10 was off by 0.27 eV on average (31% of their mean size), and too low in 2. On the same structures the error was 0.26 eV (30%) in HSE06-D3(BJ), 0.28 eV (33%) in rev-vdW-DF2, 0.48 eV (56%) in RPBE. Of 5 differences over 0.3 eV between those cases, r²SCAN+rVV10 had the right sign in 3, and was off by 0.45 eV (55%) on average. One reference was measured in supercritical CO₂, and one is our slope through two measured rates. No barrier of a metal precursor, or on a nitride, was checked. As a rough test of energies, one molecule's ligand exchanges in r²SCAN+rVV10 released this share of a whole cycle's measured heat, which includes the film's condensation: 72% for Al₂O₃. RPBE has no dispersion term, so can put a state that dispersion binds, as it does a large adsorbed molecule, far too high. The methods' agreement is therefore also counted without it. A value “on a cluster” is a hybrid's on the slab, corrected to the named method on a cluster that is cut from it, and so isn't independent of that hybrid's."], "members": [{"member": "SiH₂Me₂", "note": "Its first exchange was kept to paired silanols, and so may be at another site than that exchange's own record has. It lies at whichever site of one amorphous patch its own search chose, so a difference from another member can be that of their sites.", "r²SCAN+rVV10": 1.57, "CCSD(T) on a cluster": 1.87, "HSE06-D3(BJ)": 1.72, "rev-vdW-DF2": 1.55, "RPBE": 1.78, "ωB97M-V": 1.82}, {"member": "SiH₃Me", "note": "Its first exchange was kept to paired silanols, and so may be at another site than that exchange's own record has. It lies at whichever site of one amorphous patch its own search chose, so a difference from another member can be that of their sites.", "r²SCAN+rVV10": 1.3, "CCSD(T) on a cluster": 1.63, "HSE06-D3(BJ)": 1.43, "rev-vdW-DF2": 1.3, "RPBE": 1.45, "ωB97M-V": 1.58}], "agreement": {"margin": 0.03, "all methods but CCSD(T) on a cluster and RPBE": {"on_each_member's_sign": {"agree": 2, "disagree": 0}, "on_each_pair's_order": {"agree": 1, "disagree": 0}}, "all methods": {"on_each_member's_sign": {"agree": 2, "disagree": 0}, "on_each_pair's_order": {"agree": 1, "disagree": 0}}, "HSE06-D3(BJ) against r²SCAN+rVV10": {"on_each_member's_sign": {"agree": 2, "disagree": 0}, "on_each_pair's_order": {"agree": 1, "disagree": 0}, "mean_difference": 0.14, "mean_absolute_difference_as_percent_of_the_mean_size": 9.8, "mean_absolute_difference_in_changes_between_members_as_percent_of_their_mean_size": 7.4}, "rev-vdW-DF2 against r²SCAN+rVV10": {"on_each_member's_sign": {"agree": 2, "disagree": 0}, "on_each_pair's_order": {"agree": 1, "disagree": 0}, "mean_difference": -0.01, "mean_absolute_difference_as_percent_of_the_mean_size": 0.7, "mean_absolute_difference_in_changes_between_members_as_percent_of_their_mean_size": 7.4}, "ωB97M-V against r²SCAN+rVV10": {"on_each_member's_sign": {"agree": 2, "disagree": 0}, "on_each_pair's_order": {"agree": 1, "disagree": 0}, "mean_difference": 0.265, "mean_absolute_difference_as_percent_of_the_mean_size": 18.5, "mean_absolute_difference_in_changes_between_members_as_percent_of_their_mean_size": 11.1}, "CCSD(T) on a cluster against r²SCAN+rVV10": {"on_each_member's_sign": {"agree": 2, "disagree": 0}, "on_each_pair's_order": {"agree": 1, "disagree": 0}, "mean_difference": 0.315, "mean_absolute_difference_as_percent_of_the_mean_size": 22.0, "mean_absolute_difference_in_changes_between_members_as_percent_of_their_mean_size": 11.1}, "RPBE against r²SCAN+rVV10": {"on_each_member's_sign": {"agree": 2, "disagree": 0}, "on_each_pair's_order": {"agree": 1, "disagree": 0}, "mean_difference": 0.18, "mean_absolute_difference_as_percent_of_the_mean_size": 12.5, "mean_absolute_difference_in_changes_between_members_as_percent_of_their_mean_size": 22.2}}}, {"quantity": "the reaction energy, in eV", "methods_and_checks": ["Plane-wave PAW DFT on slabs in the DFT code, with no zero-point terms. A learned potential proposed the structures, r²SCAN+rVV10 converged them, and any other method is a single point on those. This sort of step missed our check against measurements. Against 4 measured apparent activation energies, of silanes with silica's OH and of water with Al–CH₃, with zero-point terms added, r²SCAN+rVV10 was off by 0.27 eV on average (31% of their mean size), and too low in 2. On the same structures the error was 0.26 eV (30%) in HSE06-D3(BJ), 0.28 eV (33%) in rev-vdW-DF2, 0.48 eV (56%) in RPBE. Of 5 differences over 0.3 eV between those cases, r²SCAN+rVV10 had the right sign in 3, and was off by 0.45 eV (55%) on average. One reference was measured in supercritical CO₂, and one is our slope through two measured rates. No barrier of a metal precursor, or on a nitride, was checked. As a rough test of energies, one molecule's ligand exchanges in r²SCAN+rVV10 released this share of a whole cycle's measured heat, which includes the film's condensation: 72% for Al₂O₃. RPBE has no dispersion term, so can put a state that dispersion binds, as it does a large adsorbed molecule, far too high. The methods' agreement is therefore also counted without it. A value “on a cluster” is a hybrid's on the slab, corrected to the named method on a cluster that is cut from it, and so isn't independent of that hybrid's."], "members": [{"member": "SiH₂Me₂", "note": "Its first exchange was kept to paired silanols, and so may be at another site than that exchange's own record has. It lies at whichever site of one amorphous patch its own search chose, so a difference from another member can be that of their sites.", "r²SCAN+rVV10": -0.62, "CCSD(T) on a cluster": -0.63, "HSE06-D3(BJ)": -0.46, "rev-vdW-DF2": -0.56, "RPBE": -0.54, "ωB97M-V": -0.6}, {"member": "SiH₃Me", "note": "Its first exchange was kept to paired silanols, and so may be at another site than that exchange's own record has. It lies at whichever site of one amorphous patch its own search chose, so a difference from another member can be that of their sites.", "r²SCAN+rVV10": -0.73, "CCSD(T) on a cluster": -0.74, "HSE06-D3(BJ)": -0.58, "rev-vdW-DF2": -0.66, "RPBE": -0.66, "ωB97M-V": -0.71}], "agreement": {"margin": 0.03, "all methods but CCSD(T) on a cluster and RPBE": {"on_each_member's_sign": {"agree": 2, "disagree": 0}, "on_each_pair's_order": {"agree": 1, "disagree": 0}}, "all methods": {"on_each_member's_sign": {"agree": 2, "disagree": 0}, "on_each_pair's_order": {"agree": 1, "disagree": 0}}, "HSE06-D3(BJ) against r²SCAN+rVV10": {"on_each_member's_sign": {"agree": 2, "disagree": 0}, "on_each_pair's_order": {"agree": 1, "disagree": 0}, "mean_difference": 0.155, "mean_absolute_difference_as_percent_of_the_mean_size": 23.0, "mean_absolute_difference_in_changes_between_members_as_percent_of_their_mean_size": 9.1}, "rev-vdW-DF2 against r²SCAN+rVV10": {"on_each_member's_sign": {"agree": 2, "disagree": 0}, "on_each_pair's_order": {"agree": 1, "disagree": 0}, "mean_difference": 0.065, "mean_absolute_difference_as_percent_of_the_mean_size": 9.6, "mean_absolute_difference_in_changes_between_members_as_percent_of_their_mean_size": 9.1}, "ωB97M-V against r²SCAN+rVV10": {"on_each_member's_sign": {"agree": 2, "disagree": 0}, "on_each_pair's_order": {"agree": 1, "disagree": 0}, "mean_difference": 0.02, "mean_absolute_difference_as_percent_of_the_mean_size": 3.0, "mean_absolute_difference_in_changes_between_members_as_percent_of_their_mean_size": 0.0}, "CCSD(T) on a cluster against r²SCAN+rVV10": {"on_each_member's_sign": {"agree": 2, "disagree": 0}, "on_each_pair's_order": {"agree": 1, "disagree": 0}, "mean_difference": -0.01, "mean_absolute_difference_as_percent_of_the_mean_size": 1.5, "mean_absolute_difference_in_changes_between_members_as_percent_of_their_mean_size": 0.0}, "RPBE against r²SCAN+rVV10": {"on_each_member's_sign": {"agree": 2, "disagree": 0}, "on_each_pair's_order": {"agree": 1, "disagree": 0}, "mean_difference": 0.075, "mean_absolute_difference_as_percent_of_the_mean_size": 11.1, "mean_absolute_difference_in_changes_between_members_as_percent_of_their_mean_size": 9.1}}}]}